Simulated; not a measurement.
{"formula": "MgAg3", "space_group": "Pm-3m", "property": "surface energy and work function", "of": {"face": "(1 1 0)", "termination": "half a plane of Ag, with MgAg at 1.46 Å beneath it as cut"}, "method": {"name": "r²SCAN on a slab", "program": "dft", "known_error": "In our r²SCAN tests, work functions were 0.2 eV too low on average and up to 0.7 (37 faces of 16 crystals), and five elements' mean surface energies within 21% of measurement; compounds' are untested."}, "notes": ["The surface stress is rough: in our test on one face of a metal, it went from 0.8 to 1.9 N/m with the mesh and the thickness.", "The cut leaves half of one plane on each side, and a face that ends in a whole plane can have very different values.", "The cut breaks 25.0 Ag–Ag (2.91 Å) and 25.0 Mg–Ag (2.91 Å) bonds per nm², for the two new faces together.", "The slab is bare and stoichiometric. A learned potential (PET-OMat) chose its cut and starting positions, from which r²SCAN relaxed it. A reconstruction may have been missed, and no other thickness was tried."], "structure": {"cell": {"a": 4.118}, "sites": [["Mg", "1a", 0, 0, 0], ["Ag", "3c", 0, 0.5, 0.5]], "relaxed_in": "r²SCAN", "starting_structure": "a calculated one from the Materials Project", "slab": {"atoms": 40, "thickness_A": 14.6, "surface_cell": {"a": 5.82, "b": 8.24, "gamma": 90.0}}}, "values": {"surface_energy_J_per_m2": 1.09, "work_function_eV": 4.08, "tensile_surface_stress_averaged_over_directions_N_per_m": 0.7, "outer_atoms_move_out_from_slab_middle_A": {"Ag": -0.22}}, "ground_state": {"method": "r²SCAN", "program": "dft", "energy_above_hull_meV_per_atom": 5, "magnetic_order": "none"}, "notes_on_the_results": {"notes": ["Another cut of this face gives 1.07 J/m², as the mean of its two sides.", "The remaining notes are on the crystal's structure and ground state.", "The crystal lies 5 meV per atom above another structure of this formula, one built by analogy with a form of MgAu₃, in space group Cmcm."]}, "run_times": {"this_property": ["The learned potential PET-OMat, first guess at the structure, which DFT may not use (4 atoms): 12 s on 4 vCPUs (AMD EPYC).", "The learned potential PET-OMat, screening and relaxations of candidate slabs, 3 runs (at most 112 atoms): from 30 s (1 face) to 85 s (8 faces) on 16 vCPUs (AMD EPYC), summing to 2.5 min.", "r²SCAN relaxation in a fixed cell, 2 runs (cell with vacuum): 29 s (16 atoms, 81 k-points, 4 steps) and 77 s (28 atoms, 49 k-points, 5 steps) on 4 vCPUs.", "r²SCAN relaxation in a fixed cell (20 atoms, 63 k-points, cell with vacuum, 5 steps): 26 s on 16 vCPUs (AMD EPYC).", "r²SCAN relaxation in a fixed cell (40 atoms, 35 k-points, cell with vacuum, 4 steps): 4 s on one H100 GPU.", "r²SCAN single point, 6 runs: from 8 s (4 atoms, 3,136 k-points) to 46 s (28 atoms, 100 k-points, cell with vacuum) on 4 vCPUs, summing to 2.7 min.", "r²SCAN single point (20 atoms, 140 k-points, cell with vacuum): 39 s on 16 vCPUs (AMD EPYC).", "r²SCAN single point (40 atoms, 70 k-points, cell with vacuum): 4 s on one H100 GPU.", "Together these used 77 vCPU-minutes and 9 s of an H100.", "These runs were for 4 cuts of its faces together."]}}